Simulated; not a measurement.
{"formula": "MnPt3O6", "space_group": "Cmmm", "property": "infrared spectrum", "method": {"name": "r²SCAN+U (U = 1.7 eV on Mn), from the harmonic vibrations at Γ and the Born charges, with those charges from Berry phases, and with the electronic permittivity in PBEsol+U (U = 3.9 eV on Mn)", "program": "dft", "known_error": "In our tests of r²SCAN on 200 measured infrared and Raman lines of 41 crystals, half of the frequencies were within 1.6% and nine in ten within 7%, soft ones worst, but no intensity was compared with a measurement; none of those tests was on a magnet."}, "notes": ["By symmetry, the optical modes are 3Ag + 3B1g + B2g + 2B3g, seen in Raman spectra alone; 4B1u + 6B2u + 6B3u, seen in infrared spectra alone; and 2Au, seen in neither.", "Only a few kinds of bond are examined in naming a mode's motion, so it may also stretch others.", "The lines are at their harmonic, transverse frequencies. Stability away from Γ wasn't calculated. Intensities are areas, averaged over directions and for a mole of the formula as it's written. A relative one has the largest as 100, and is null where symmetry forbids the line. Brackets give the direction of the field that is absorbed. Only the main shares of the kinetic energy are given.", "The values leave out spin–orbit coupling.", "The remaining notes are on the crystal's structure and ground state.", "In our tests on oxides of divalent Mn or Ni, the gap in r²SCAN with a U was mostly too narrow, by up to 1.8 eV.", "r²SCAN+U can choose the wrong magnetic order, or give one to a crystal that really has none."], "caution": "Some of these results are doubtful; see the notes after them.", "structure": {"cell": {"a": 7.153, "b": 10.042, "c": 3.185}, "sites": [["Mn", "2a", 0, 0, 0], ["Pt", "2b", 0.5, 0, 0], ["Pt", "4f", 0.25, 0.25, 0.5], ["O", "4j", 0, 0.1534, 0.5], ["O", "8p", 0.2102, 0.372, 0]], "relaxed_in": "r²SCAN+U (U = 1.7 eV on Mn)", "starting_structure": "a calculated one from the Materials Project"}, "values": {"infrared_active_lines": 16, "strongest_line_cm-1": 621, "its_intensity_km_per_mol": 1590, "total_intensity_km_per_mol": 4068, "highest_polar_longitudinal_frequency_cm-1": 714, "lines": [{"frequency_cm-1": 116, "symmetry": "B3u (∥ a)", "relative_intensity": 5, "raman_active": false, "kinetic_energy": "Mn 75%, Pt 24%"}, {"frequency_cm-1": 128, "symmetry": "Au", "relative_intensity": null, "raman_active": false, "kinetic_energy": "Pt 92%"}, {"frequency_cm-1": 133, "symmetry": "B1u (∥ c)", "relative_intensity": 8, "raman_active": false, "kinetic_energy": "Pt 64%, Mn 33%"}, {"frequency_cm-1": 133, "symmetry": "B2u (∥ b)", "relative_intensity": 6, "raman_active": false, "kinetic_energy": "Pt 61%, Mn 35%"}, {"frequency_cm-1": 159, "symmetry": "B1u (∥ c)", "relative_intensity": 0, "raman_active": false, "kinetic_energy": "Mn 56%, Pt 43%"}, {"frequency_cm-1": 162, "symmetry": "B3u (∥ a)", "relative_intensity": 0, "raman_active": false, "kinetic_energy": "Pt 84%"}, {"frequency_cm-1": 207, "symmetry": "B3u (∥ a)", "relative_intensity": 0, "raman_active": false, "kinetic_energy": "Pt 86%"}, {"frequency_cm-1": 231, "symmetry": "B2u (∥ b)", "relative_intensity": 2, "raman_active": false, "kinetic_energy": "Pt 65%, Mn 32%"}, {"frequency_cm-1": 239, "symmetry": "B2u (∥ b)", "relative_intensity": 5, "raman_active": false, "kinetic_energy": "Pt 71%, Mn 26%"}, {"frequency_cm-1": 284, "symmetry": "B3g", "relative_intensity": null, "raman_active": true, "kinetic_energy": "O 100%"}, {"frequency_cm-1": 311, "symmetry": "B1g", "relative_intensity": null, "raman_active": true, "kinetic_energy": "O 100%"}, {"frequency_cm-1": 370, "symmetry": "Ag", "relative_intensity": null, "raman_active": true, "kinetic_energy": "O 100%"}, {"frequency_cm-1": 371, "symmetry": "B1u (∥ c)", "relative_intensity": 9, "raman_active": false, "kinetic_energy": "O 92%"}, {"frequency_cm-1": 441, "symmetry": "B2u (∥ b)", "relative_intensity": 1, "raman_active": false, "kinetic_energy": "O 97%"}, {"frequency_cm-1": 482, "symmetry": "Ag", "relative_intensity": null, "raman_active": true, "kinetic_energy": "O 100%"}, {"frequency_cm-1": 516, "symmetry": "B3u (∥ a)", "relative_intensity": 6, "raman_active": false, "kinetic_energy": "O 86%"}, {"frequency_cm-1": 530, "symmetry": "B3g", "relative_intensity": null, "raman_active": true, "kinetic_energy": "O 100%", "motion": "stretches Pt–O"}, {"frequency_cm-1": 539, "symmetry": "B2u (∥ b)", "relative_intensity": 17, "raman_active": false, "kinetic_energy": "O 86%"}, {"frequency_cm-1": 541, "symmetry": "B2g", "relative_intensity": null, "raman_active": true, "kinetic_energy": "O 100%", "motion": "stretches Pt–O"}, {"frequency_cm-1": 607, "symmetry": "B3u (∥ a)", "relative_intensity": 70, "raman_active": false, "kinetic_energy": "O 94%", "motion": "stretches Pt–O"}, {"frequency_cm-1": 612, "symmetry": "Au", "relative_intensity": null, "raman_active": false, "kinetic_energy": "O 92%", "motion": "stretches Pt–O"}, {"frequency_cm-1": 621, "symmetry": "B1u (∥ c)", "relative_intensity": 100, "raman_active": false, "kinetic_energy": "O 90%", "motion": "stretches Pt–O"}, {"frequency_cm-1": 624, "symmetry": "B1g", "relative_intensity": null, "raman_active": true, "kinetic_energy": "O 100%", "motion": "stretches Pt–O"}, {"frequency_cm-1": 687, "symmetry": "B2u (∥ b)", "relative_intensity": 20, "raman_active": false, "kinetic_energy": "O 93%", "motion": "stretches Pt–O"}, {"frequency_cm-1": 687, "symmetry": "B1g", "relative_intensity": null, "raman_active": true, "kinetic_energy": "O 100%", "motion": "stretches Pt–O"}, {"frequency_cm-1": 711, "symmetry": "B3u (∥ a)", "relative_intensity": 5, "raman_active": false, "kinetic_energy": "O 93%", "motion": "stretches Pt–O"}, {"frequency_cm-1": 714, "symmetry": "Ag", "relative_intensity": null, "raman_active": true, "kinetic_energy": "O 100%", "motion": "stretches Pt–O"}]}, "ground_state": {"method": "r²SCAN+U", "program": "dft", "energy_above_hull_meV_per_atom": 0, "magnetic_order": "antiferromagnetic"}, "notes_on_the_results": {"notes": ["HSE06 gave no electronic permittivity. The response to a field didn't converge with the k-points of our usual mesh, and no finer one was run. So PBEsol stood in for HSE06, with a U of 3.9 eV on Mn. In our tests PBEsol+U's value was 8 to 34% above HSE06's in seven magnets, and 81% in one with a narrow gap, so it doesn't compare well with another crystal's in HSE06.", "The Born charges, as means over directions and each element's atoms, are 2.64 for Mn, 2.09 for Pt and −1.49 for O. A line's dipole needn't follow from the mean Born charges, since their principal values run from 2.12 to 3.58 for Mn, from −1.29 to 5.19 for Pt and from −2.95 to −0.35 for O."]}, "run_times": {"this_property": ["r²SCAN+U finite-difference Γ-point phonons with their ground state (20 atoms, 192 k-points, spin-polarised): 16 min on 16 vCPUs (AMD EPYC).", "r²SCAN+U single point with Berry-phase polarisation, 14 runs (20 atoms, 6×6×6 k-mesh, spin-polarised): 88 s to 7.1 min each on 16 vCPUs (AMD EPYC), summing to 46 min.", "HSE06 single point (20 atoms, 45 k-points, spin-polarised): 2.7 min on 16 vCPUs (AMD EPYC).", "HSE06 DFPT permittivity and Born charges with their ground state (20 atoms, 45 k-points, spin-polarised): 35 min on 32 vCPUs (AMD EPYC).", "PBEsol+U single point, 4 runs (20 atoms, spin-polarised): from 8 s (3×3×3 k-mesh, light settings) to 17 s (48 k-points) on 4 vCPUs (AMD EPYC), summing to 44 s.", "PBEsol+U single point (20 atoms, 192 k-points, spin-polarised): 10 s on 16 vCPUs (AMD EPYC).", "PBEsol+U search for the lowest filling of the orbitals, 2 runs (20 atoms, 16 k-points, spin-polarised, light settings): 9 to 10 s each on 4 vCPUs (AMD EPYC).", "PBEsol+U single point with band energies, 3 runs (20 atoms, 192 k-points, spin-polarised): from 10 s (bands at 10 k-points) to 23 s (bands at 103 k-points) on 16 vCPUs (AMD EPYC), summing to 46 s.", "PBEsol+U DFPT permittivity and Born charges with their ground state (20 atoms, 192 k-points, 8×8×8 k-mesh for the field's response in a reduced basis, spin-polarised): 9.2 min on 32 vCPUs (AMD EPYC).", "Together these used 41 vCPU-hours."]}}